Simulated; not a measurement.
{"material": "β-AlGaO₃/β-Al₀.₂₅Ga₁.₇₅O₃ on β-Al₁.₅In₀.₂₅Ga₀.₂₅O₃(010)", "family": "junctions of β-Ga₂O₃'s alloys", "design": {"substrate": "beta-Al1.5In0.25Ga0.25O3", "face": "010", "first": "beta-AlGaO3", "second": "beta-Al0.25Ga1.75O3"}, "junction": "β-AlGaO₃/β-Al₀.₂₅Ga₁.₇₅O₃ on β-Al₁.₅In₀.₂₅Ga₀.₂₅O₃(010)", "structure": "β-gallia", "substrate": "β-Al₁.₅In₀.₂₅Ga₀.₂₅O₃", "face": "(010)", "method": {"program": "dft", "version": "0.2.0 for most permittivities and relaxations of superlattices", "settings": "PAW at 520 eV. Each layer is relaxed in r²SCAN as a strained bulk crystal. Its band edges are those of a dielectric-dependent hybrid, which is PBE0 with its share of exact exchange set once to the inverse of the layer's electronic permittivity in r²SCAN. r²SCAN adds the shifts from a finer k-mesh and from spin–orbit coupling. The potentials at the atoms of an r²SCAN superlattice line up the two layers, whose middles are held while the interfaces relax, and the barriers are the mean of its two interfaces'."}, "check_against_measurements": {"summary": "The barrier for electrons was compared with 10 measured junctions of β-(Al,Ga)₂O₃ on β-Ga₂O₃ (Bhuiyan et al., 2020, 2021 and 2023; Wakabayashi et al., 2018), each a valence offset from photoemission plus measured gaps, with up to 52% Al, which was rounded to eighths. Its mean error was 0.07 eV in a value and 0.12 eV in a change between two junctions, but nine of the ten come from one laboratory and are uncertain by 0.15 to 0.2 eV, and four are on (100), which isn't offered here since its calculated value depends by up to 0.2 eV on where the alloy's cell is cut. The barrier for holes, on which the type of alignment rests, failed its check, and the face's effect, alloys with In or more Al, other substrates and the gaps are unchecked.", "properties": {"barrier for electrons": {"bar": "met", "least_change_taken_as_resolved": "0.2 eV"}}, "failed": {"barrier for holes": "an error in a change of 0.133 eV, against a bar of 0.06 and 0.125 for predicting no change"}}, "warnings": "An alloy is one small ordered cell, the interfaces are undoped, and the atoms don't vibrate. Whether a layer could be grown, or would relax its strain, separate or take another structure, is untested.", "definitions": "The barrier for electrons is the second layer's conduction edge less the first's, and that for holes is the first's valence edge less the second's. Of the four methods, the last is the result, and the only one that the check against measurements speaks of. The substrate only sets the lattice in the plane. Strain is positive under tension, against a lattice that in an alloy is interpolated linearly between calculated ones.", "barriers_from_the_first_layer_into_the_second_eV": {"r²SCAN": {"electrons": -0.805, "holes": 0.169}, "HSE06": {"electrons": -0.774, "holes": 0.13}, "dielectric-dependent hybrid": {"electrons": -0.877, "holes": -0.045}, "that hybrid with spin–orbit coupling": {"electrons": -0.877, "holes": -0.045}}, "calculated_alignment": "between straddling and staggered, as one barrier is under 0.1 eV", "layers": [{"material": "β-AlGaO₃", "is_an_ordered_model_of_an_alloy": true, "strains_along_the_cell_vectors_in_the_plane_percent": [0.09, 0.58], "principal_strains_in_the_plane_percent": [-0.03, 0.89], "strain_along_the_growth_percent": -1.01, "mean_bonds_A": {"Al–O": 1.93, "Ga–O in tetrahedra": 1.843}, "electronic_permittivity_r2scan": 3.34, "share_of_exact_exchange": 0.299, "orbitals_of_the_edges_r2scan": {"valence": {"O 2p": 0.981, "Ga 4p": 0.007}, "conduction": {"O 2s": 0.308, "O 2p": 0.06, "Al 3s": 0.196, "Ga 4s": 0.426, "Ga 4p": 0.009}}, "gap_eV": {"r²SCAN": 3.937, "HSE06": 5.089, "dielectric-dependent hybrid": 6.338, "that hybrid with spin–orbit coupling": 6.339}, "structure_before_relaxing_A": {"symbols": ["O", "O", "O", "O", "O", "O", "O", "O", "O", "O", "O", "O", "Al", "Al", "Al", "Al", "Ga", "Ga", "Ga", "Ga"], "cell": [[5.719, 0.0, 0.0], [-2.825538, 11.7665, 0.0], [0.0, 0.0, 2.966434]], "positions": [[0.162876, 1.941473, 0.0], [2.730979, 2.035605, 0.0], [0.068316, 5.836184, 0.0], [2.825146, 5.930316, 0.0], [0.162483, 9.730896, 0.0], [2.730585, 9.825028, 0.0], [4.237915, 0.047066, 1.483217], [1.575252, 3.847646, 1.483217], [4.143355, 3.941778, 1.483217], [-1.249893, 7.824723, 1.483217], [1.31821, 7.918855, 1.483217], [-1.344453, 11.719434, 1.483217], [2.962551, 4.00061, 0.0], [-0.069089, 7.76589, 0.0], [1.34368, 1.88264, 1.483217], [1.549782, 9.88386, 1.483217], [4.292307, 1.058985, 0.0], [-1.398845, 10.707515, 0.0], [0.013924, 4.824265, 1.483217], [2.879537, 6.942235, 1.483217]]}, "structure_after_relaxing_A": {"symbols": ["O", "O", "O", "O", "O", "O", "O", "O", "O", "O", "O", "O", "Al", "Al", "Al", "Al", "Ga", "Ga", "Ga", "Ga"], "cell": [[5.719, 0.0, 0.0], [-2.825538, 11.7665, 0.0], [0.0, 0.0, 2.943851]], "positions": [[0.201517, 1.933458, 0.0], [2.720765, 2.064143, 0.0], [0.066656, 5.906471, 0.0], [2.826806, 5.86003, 0.0], [0.172696, 9.702357, 0.0], [2.691944, 9.833043, 0.0], [4.239575, -0.02322, 1.471926], [1.585465, 3.819107, 1.471926], [4.104714, 3.949792, 1.471926], [-1.211252, 7.816708, 1.471926], [1.307996, 7.947394, 1.471926], [-1.346113, 11.789721, 1.471926], [2.934928, 3.997134, 0.0], [-0.041466, 7.769367, -0.0], [1.371303, 1.886116, 1.471926], [1.522159, 9.880384, 1.471926], [4.305431, 1.064987, 0.0], [-1.411969, 10.701513, -0.0], [0.0008, 4.818263, 1.471926], [2.892661, 6.948238, 1.471926]]}}, {"material": "β-Al₀.₂₅Ga₁.₇₅O₃", "is_an_ordered_model_of_an_alloy": true, "strains_along_the_cell_vectors_in_the_plane_percent": [-1.14, -0.8], "principal_strains_in_the_plane_percent": [-1.25, -0.55], "strain_along_the_growth_percent": 0.31, "mean_bonds_A": {"Al–O": 1.936, "Ga–O": 1.986, "Ga–O in tetrahedra": 1.837}, "electronic_permittivity_r2scan": 3.64, "share_of_exact_exchange": 0.274, "orbitals_of_the_edges_r2scan": {"valence": {"O 2p": 0.984, "Ga 3d": 0.012}, "conduction": {"O 2s": 0.319, "O 2p": 0.027, "Al 3s": 0.039, "Ga 4s": 0.606, "Ga 4p": 0.008}}, "gap_eV": {"r²SCAN": 3.301, "HSE06": 4.445, "dielectric-dependent hybrid": 5.416, "that hybrid with spin–orbit coupling": 5.416}, "structure_before_relaxing_A": {"symbols": ["O", "O", "O", "O", "O", "O", "O", "O", "O", "O", "O", "O", "Al", "Ga", "Ga", "Ga", "Ga", "Ga", "Ga", "Ga"], "cell": [[5.719, 0.0, 0.0], [-2.825538, 11.7665, 0.0], [0.0, 0.0, 3.039394]], "positions": [[0.162876, 1.941473, 0.0], [2.730979, 2.035605, 0.0], [0.068316, 5.836184, 0.0], [2.825146, 5.930316, 0.0], [0.162483, 9.730896, 0.0], [2.730585, 9.825028, 0.0], [4.237915, 0.047066, 1.519697], [1.575252, 3.847646, 1.519697], [4.143355, 3.941778, 1.519697], [-1.249893, 7.824723, 1.519697], [1.31821, 7.918855, 1.519697], [-1.344453, 11.719434, 1.519697], [2.962551, 4.00061, 0.0], [-0.069089, 7.76589, 0.0], [1.34368, 1.88264, 1.519697], [1.549782, 9.88386, 1.519697], [4.292307, 1.058985, 0.0], [-1.398845, 10.707515, 0.0], [0.013924, 4.824265, 1.519697], [2.879537, 6.942235, 1.519697]]}, "structure_after_relaxing_A": {"symbols": ["O", "O", "O", "O", "O", "O", "O", "O", "O", "O", "O", "O", "Al", "Ga", "Ga", "Ga", "Ga", "Ga", "Ga", "Ga"], "cell": [[5.719, 0.0, 0.0], [-2.825538, 11.7665, 0.0], [0.0, 0.0, 3.032392]], "positions": [[0.160027, 1.989782, 0.0], [2.751073, 2.099561, 0.0], [0.049644, 5.8223, 0.0], [2.834515, 5.85099, 0.0], [0.166699, 9.725436, 0.0], [2.747529, 9.823943, 0.0], [4.253612, 0.050422, 1.516196], [1.61333, 3.873185, 1.516196], [4.093264, 3.953289, 1.516196], [-1.27681, 7.811419, 1.516196], [1.317857, 7.89841, 1.516196], [-1.343205, 11.755299, 1.516196], [2.95451, 4.005692, 0.0], [-0.077187, 7.738185, 0.0], [1.362523, 1.906654, 1.516196], [1.553981, 9.883042, 1.516196], [4.298414, 1.079393, 0.0], [-1.390625, 10.723632, 0.0], [-0.005002, 4.791536, 1.516196], [2.870466, 6.882834, 1.516196]]}}], "superlattice": {"thicknesses_A": {"β-Al₀.₂₅Ga₁.₇₅O₃": 10.6, "β-AlGaO₃": 10.3}, "atoms_held": [2, 5, 9, 12, 16, 19, 22, 25, 29, 32, 36, 39, 44, 47, 50, 53, 58, 61, 64, 67, 71, 74, 78, 81, 85, 88, 93, 96, 100, 103, 107, 110, 113, 116, 121, 124, 127, 130, 135, 138], "structure_before_relaxing_A": {"symbols": ["O", "O", "O", "O", "O", "O", "O", "O", "O", "O", "O", "O", "O", "O", "O", "O", "O", "O", "O", "O", "O", "O", "O", "O", "O", "O", "O", "O", "O", "O", "O", "O", "O", "O", "O", "O", "O", "O", "O", "O", "O", "O", "Al", "Al", "Al", "Al", "Ga", "Ga", "Ga", "Ga", "Ga", "Ga", "Ga", "Ga", "Ga", "Ga", "Ga", "Ga", "Ga", "Ga", "Ga", "Ga", "Ga", "Ga", "Ga", "Ga", "Ga", "Ga", "Ga", "Ga", "O", "O", "O", "O", "O", "O", "O", "O", "O", "O", "O", "O", "O", "O", "O", "O", "O", "O", "O", "O", "O", "O", "O", "O", "O", "O", "O", "O", "O", "O", "O", "O", "O", "O", "O", "O", "O", "O", "O", "O", "O", "O", "Al", "Al", "Al", "Al", "Al", "Al", "Al", "Al", "Al", "Al", "Al", "Al", "Al", "Al", "Ga", "Ga", "Ga", "Ga", "Ga", "Ga", "Ga", "Ga", "Ga", "Ga", "Ga", "Ga", "Ga", "Ga"], "cell": [[5.719, 0.0, 0.0], [-2.825538, 11.7665, 0.0], [0.0, 0.0, 20.916851]], "positions": [[0.160027, 1.989782, 0.0], [0.160027, 1.989782, 3.032392], [0.160027, 1.989782, 6.064784], [0.160027, 1.989782, 9.097176], [2.751073, 2.099561, 3.032392], [2.751073, 2.099561, 6.064784], [2.751073, 2.099561, 9.097176], [0.049644, 5.8223, 0.0], [0.049644, 5.8223, 3.032392], [0.049644, 5.8223, 6.064784], [0.049644, 5.8223, 9.097176], [2.834515, 5.85099, 3.032392], [2.834515, 5.85099, 6.064784], [2.834515, 5.85099, 9.097176], [0.166699, 9.725436, 0.0], [0.166699, 9.725436, 3.032392], [0.166699, 9.725436, 6.064784], [0.166699, 9.725436, 9.097176], [2.747529, 9.823943, 3.032392], [2.747529, 9.823943, 6.064784], [2.747529, 9.823943, 9.097176], [4.253612, 0.050422, 1.516196], [4.253612, 0.050422, 4.548588], [4.253612, 0.050422, 7.58098], [1.61333, 3.873185, 1.516196], [1.61333, 3.873185, 4.548588], [1.61333, 3.873185, 7.58098], [1.61333, 3.873185, 10.613372], [4.093264, 3.953289, 1.516196], [4.093264, 3.953289, 4.548588], [4.093264, 3.953289, 7.58098], [-1.27681, 7.811419, 1.516196], [-1.27681, 7.811419, 4.548588], [-1.27681, 7.811419, 7.58098], [-1.27681, 7.811419, 10.613372], [1.317857, 7.89841, 1.516196], [1.317857, 7.89841, 4.548588], [1.317857, 7.89841, 7.58098], [-1.343205, 11.755299, 1.516196], [-1.343205, 11.755299, 4.548588], [-1.343205, 11.755299, 7.58098], [-1.343205, 11.755299, 10.613372], [2.95451, 4.005692, 0.0], [2.95451, 4.005692, 3.032392], [2.95451, 4.005692, 6.064784], [2.95451, 4.005692, 9.097176], [-0.077187, 7.738185, 3.032392], [-0.077187, 7.738185, 6.064784], [-0.077187, 7.738185, 9.097176], [1.362523, 1.906654, 1.516196], [1.362523, 1.906654, 4.548588], [1.362523, 1.906654, 7.58098], [1.553981, 9.883042, 1.516196], [1.553981, 9.883042, 4.548588], [1.553981, 9.883042, 7.58098], [1.553981, 9.883042, 10.613372], [4.298414, 1.079393, 0.0], [4.298414, 1.079393, 3.032392], [4.298414, 1.079393, 6.064784], [4.298414, 1.079393, 9.097176], [-1.390625, 10.723632, 3.032392], [-1.390625, 10.723632, 6.064784], [-1.390625, 10.723632, 9.097176], [-0.005002, 4.791536, 1.516196], [-0.005002, 4.791536, 4.548588], [-0.005002, 4.791536, 7.58098], [2.870466, 6.882834, 1.516196], [2.870466, 6.882834, 4.548588], [2.870466, 6.882834, 7.58098], [2.870466, 6.882834, 10.613372], [0.201517, 1.933458, 12.085297], [0.201517, 1.933458, 15.029148], [0.201517, 1.933458, 17.972999], [2.720765, 2.064143, 12.085297], [2.720765, 2.064143, 15.029148], [2.720765, 2.064143, 17.972999], [2.720765, 2.064143, -0.0], [0.066656, 5.906471, 12.085297], [0.066656, 5.906471, 15.029148], [0.066656, 5.906471, 17.972999], [2.826806, 5.86003, 12.085297], [2.826806, 5.86003, 15.029148], [2.826806, 5.86003, 17.972999], [2.826806, 5.86003, -0.0], [0.172696, 9.702357, 12.085297], [0.172696, 9.702357, 15.029148], [0.172696, 9.702357, 17.972999], [2.691944, 9.833043, 12.085297], [2.691944, 9.833043, 15.029148], [2.691944, 9.833043, 17.972999], [2.691944, 9.833043, -0.0], [1.414037, 11.74328, 10.613372], [1.414037, 11.74328, 13.557223], [1.414037, 11.74328, 16.501074], [1.414037, 11.74328, 19.444925], [1.585465, 3.819107, 13.557223], [1.585465, 3.819107, 16.501074], [1.585465, 3.819107, 19.444925], [4.104714, 3.949792, 10.613372], [4.104714, 3.949792, 13.557223], [4.104714, 3.949792, 16.501074], [4.104714, 3.949792, 19.444925], [-1.211252, 7.816708, 13.557223], [-1.211252, 7.816708, 16.501074], [-1.211252, 7.816708, 19.444925], [1.307996, 7.947394, 10.613372], [1.307996, 7.947394, 13.557223], [1.307996, 7.947394, 16.501074], [1.307996, 7.947394, 19.444925], [1.479425, 0.023221, 13.557223], [1.479425, 0.023221, 16.501074], [1.479425, 0.023221, 19.444925], [2.934928, 3.997134, 12.085297], [2.934928, 3.997134, 15.029148], [2.934928, 3.997134, 17.972999], [-0.041466, 7.769367, 12.085297], [-0.041466, 7.769367, 15.029148], [-0.041466, 7.769367, 17.972999], [-0.041466, 7.769367, -0.0], [1.371303, 1.886116, 10.613372], [1.371303, 1.886116, 13.557223], [1.371303, 1.886116, 16.501074], [1.371303, 1.886116, 19.444925], [1.522159, 9.880384, 13.557223], [1.522159, 9.880384, 16.501074], [1.522159, 9.880384, 19.444925], [4.305431, 1.064987, 12.085297], [4.305431, 1.064987, 15.029148], [4.305431, 1.064987, 17.972999], [-1.411969, 10.701513, 12.085297], [-1.411969, 10.701513, 15.029148], [-1.411969, 10.701513, 17.972999], [-1.411969, 10.701513, -0.0], [0.0008, 4.818263, 10.613372], [0.0008, 4.818263, 13.557223], [0.0008, 4.818263, 16.501074], [0.0008, 4.818263, 19.444925], [2.892661, 6.948238, 13.557223], [2.892661, 6.948238, 16.501074], [2.892661, 6.948238, 19.444925]]}, "structure_after_relaxing_A": {"symbols": ["O", "O", "O", "O", "O", "O", "O", "O", "O", "O", "O", "O", "O", "O", "O", "O", "O", "O", "O", "O", "O", "O", "O", "O", "O", "O", "O", "O", "O", "O", "O", "O", "O", "O", "O", "O", "O", "O", "O", "O", "O", "O", "Al", "Al", "Al", "Al", "Ga", "Ga", "Ga", "Ga", "Ga", "Ga", "Ga", "Ga", "Ga", "Ga", "Ga", "Ga", "Ga", "Ga", "Ga", "Ga", "Ga", "Ga", "Ga", "Ga", "Ga", "Ga", "Ga", "Ga", "O", "O", "O", "O", "O", "O", "O", "O", "O", "O", "O", "O", "O", "O", "O", "O", "O", "O", "O", "O", "O", "O", "O", "O", "O", "O", "O", "O", "O", "O", "O", "O", "O", "O", "O", "O", "O", "O", "O", "O", "O", "O", "Al", "Al", "Al", "Al", "Al", "Al", "Al", "Al", "Al", "Al", "Al", "Al", "Al", "Al", "Ga", "Ga", "Ga", "Ga", "Ga", "Ga", "Ga", "Ga", "Ga", "Ga", "Ga", "Ga", "Ga", "Ga"], "cell": [[5.719, 0.0, 0.0], [-2.825538, 11.7665, 0.0], [0.0, 0.0, 20.916851]], "positions": [[0.179682, 1.957581, -0.037481], [0.159675, 1.985386, 3.029549], [0.160027, 1.989782, 6.064784], [0.194297, 1.969659, 9.148018], [2.747742, 2.100808, 3.027996], [2.751073, 2.099561, 6.064784], [2.736084, 2.089753, 9.136324], [0.060564, 5.893969, 0.032385], [0.053191, 5.833087, 3.040046], [0.049644, 5.8223, 6.064784], [0.052319, 5.831187, 9.081286], [2.840132, 5.861542, 3.026258], [2.834515, 5.85099, 6.064784], [2.832244, 5.855209, 9.089817], [0.159936, 9.687941, -0.02834], [0.166554, 9.720518, 3.027776], [0.166699, 9.725436, 6.064784], [0.165537, 9.7288, 9.092954], [2.747015, 9.807528, 3.02484], [2.747529, 9.823943, 6.064784], [2.760854, 9.814661, 9.095801], [4.249913, 0.046104, 1.525959], [4.253612, 0.050422, 4.548588], [4.261836, 0.058973, 7.583633], [1.606661, 3.870414, 1.517056], [1.61333, 3.873185, 4.548588], [1.610672, 3.86871, 7.583787], [1.592015, 3.823551, 10.593302], [4.102181, 3.952364, 1.523409], [4.093264, 3.953289, 4.548588], [4.09315, 3.940543, 7.581387], [-1.243665, 7.81298, 1.460966], [-1.27681, 7.811419, 4.548588], [-1.278646, 7.812871, 7.581159], [-1.246442, 7.814663, 10.650312], [1.306552, 7.900527, 1.468636], [1.317857, 7.89841, 4.548588], [1.315921, 7.903647, 7.582318], [-1.347643, 11.740667, 1.521868], [-1.343205, 11.755299, 4.548588], [-1.338134, 11.760903, 7.572918], [-1.340712, 11.801552, 10.588489], [2.945764, 4.003185, 0.023986], [2.954444, 4.007524, 3.031422], [2.95451, 4.005692, 6.064784], [2.945229, 4.000563, 9.091402], [-0.083473, 7.745409, 3.018487], [-0.077187, 7.738185, 6.064784], [-0.083596, 7.747115, 9.102403], [1.350554, 1.896258, 1.504286], [1.362523, 1.906654, 4.548588], [1.354769, 1.906019, 7.593969], [1.554265, 9.88239, 1.501192], [1.553981, 9.883042, 4.548588], [1.555948, 9.88771, 7.584089], [1.557938, 9.886484, 10.608209], [4.300213, 1.070517, 0.006642], [4.294127, 1.082003, 3.035126], [4.298414, 1.079393, 6.064784], [4.308602, 1.099285, 9.094417], [-1.394084, 10.717907, 3.037478], [-1.390625, 10.723632, 6.064784], [-1.387492, 10.742597, 9.095166], [-0.003407, 4.816769, 1.517267], [-0.005002, 4.791536, 4.548588], [-0.009236, 4.790923, 7.576619], [2.883945, 6.908899, 1.517414], [2.870466, 6.882834, 4.548588], [2.866422, 6.88888, 7.575808], [2.883791, 6.908813, 10.591489], [0.214515, 1.945423, 12.080248], [0.201517, 1.933458, 15.029148], [0.202184, 1.931449, 17.970018], [2.724452, 2.072911, 12.078099], [2.720765, 2.064143, 15.029148], [2.723833, 2.067337, 17.973508], [2.736956, 2.083938, -0.023476], [0.060892, 5.890306, 12.067322], [0.066656, 5.906471, 15.029148], [0.068088, 5.901231, 17.978243], [2.822636, 5.846329, 12.079963], [2.826806, 5.86003, 15.029148], [2.828334, 5.863125, 17.977214], [2.829762, 5.853614, 0.022042], [0.160232, 9.696737, 12.126253], [0.172696, 9.702357, 15.029148], [0.169955, 9.701155, 17.974478], [2.729745, 9.83837, 12.140191], [2.691944, 9.833043, 15.029148], [2.6914, 9.838262, 17.970505], [2.71633, 9.831695, -0.042548], [1.425026, 11.806593, 10.583115], [1.417193, 11.754047, 13.547346], [1.414037, 11.74328, 16.501074], [1.409833, 11.742046, 19.455534], [1.58614, 3.820028, 13.556714], [1.585465, 3.819107, 16.501074], [1.587975, 3.826797, 19.449067], [4.096336, 3.953961, 10.585771], [4.105411, 3.946383, 13.551728], [4.104714, 3.949792, 16.501074], [4.105079, 3.962027, 19.456475], [-1.20957, 7.797938, 13.563268], [-1.211252, 7.816708, 16.501074], [-1.20784, 7.797121, 19.448012], [1.307658, 7.902483, 10.639907], [1.3083, 7.9411, 13.560483], [1.307996, 7.947394, 16.501074], [1.308717, 7.937715, 19.446209], [1.487079, 0.036826, 13.561666], [1.479425, 0.023221, 16.501074], [1.483235, 0.033383, 19.45567], [2.937835, 3.995906, 12.074052], [2.934928, 3.997134, 15.029148], [2.938072, 4.003704, 17.978312], [-0.044644, 7.756803, 12.09628], [-0.041466, 7.769367, 15.029148], [-0.042878, 7.762286, 17.974139], [-0.045363, 7.755323, 0.005294], [1.384429, 1.904453, 10.606536], [1.374145, 1.894945, 13.560871], [1.371303, 1.886116, 16.501074], [1.378689, 1.898642, 19.434672], [1.519475, 9.88345, 13.569148], [1.522159, 9.880384, 16.501074], [1.51582, 9.874102, 19.434876], [4.315731, 1.088832, 12.082409], [4.305431, 1.064987, 15.029148], [4.306463, 1.06223, 17.978136], [-1.391672, 10.728379, 12.081908], [-1.411969, 10.701513, 15.029148], [-1.412699, 10.708394, 17.980356], [-1.398473, 10.704236, 0.00755], [0.000215, 4.798336, 10.59282], [0.000153, 4.819224, 13.553658], [0.0008, 4.818263, 16.501074], [0.003762, 4.821976, 19.459604], [2.890917, 6.941385, 13.550764], [2.892661, 6.948238, 16.501074], [2.892641, 6.939712, 19.460162]]}}, "run_times": ["r²SCAN relaxation of a strained layer in the DFT code, 2 runs (20 atoms): 18 to 29 s each on 16 vCPUs (AMD EPYC).", "r²SCAN bands and permittivity of a strained layer in the DFT code, 2 runs (20 atoms): 89 to 115 s each on 16 vCPUs (AMD EPYC, Intel Xeon).", "r²SCAN, HSE06, dielectric-dependent hybrid and spin–orbit levels of a strained layer in the DFT code, 2 runs (20 atoms): 56 to 93 s each on 16 vCPUs (AMD EPYC).", "r²SCAN relaxation of the superlattice (140 atoms): 107 s on 16 vCPUs (AMD EPYC)."]}